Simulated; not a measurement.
{"formula": "CaAg2MgCl6", "space_group": "R3", "property": "spin–orbit splittings at the band edges", "method": {"name": "r²SCAN with spin–orbit coupling", "program": "dft", "known_error": "In our tests on 11 semiconductors with no atom heavier than tellurium, r²SCAN's split-off energies were typically 5% under the measured ones (in Carrier and Wei, arXiv:cond-mat/0403409), while its gaps are usually too narrow, and its spin splittings have had only one test against measurement (Sakano et al., arXiv:1205.3005)."}, "notes": ["The bands, and so the gap, were made self-consistent with spin–orbit coupling, with no atom moved.", "The remaining notes are on the crystal's structure and ground state.", "r²SCAN puts Cu's and Ag's filled d levels too high, so such a compound's gap is typically 1 to 2 eV too narrow, and can close."], "structure": {"cell": {"a": 6.759, "c": 18.026}, "sites": [["Ag", "3a", 0, 0, 0], ["Ag", "3a", 0, 0, 0.4943], ["Ca", "3a", 0, 0, 0.2041], ["Mg", "3a", 0, 0, 0.7022], ["Cl", "9b", 0.0066, 0.3709, 0.4441], ["Cl", "9b", 0.0459, 0.6838, 0.2834]], "relaxed_in": "r²SCAN", "starting_structure": "a calculated one from the Alexandria database"}, "values": {"r²SCAN_gap_without_the_coupling_eV": 3.48, "r²SCAN_gap_with_the_coupling_eV": 3.41, "valence_top_at": "Γ", "conduction_bottom_at": "Γ", "valence_spin_splitting_meV": 6, "valence_spin_splitting_coefficient_α_eV_Å": 0.07, "conduction_spin_splitting_meV": 0, "conduction_spin_splitting_coefficient_α_eV_Å": "under 0.05"}, "ground_state": {"method": "r²SCAN", "program": "dft", "energy_above_hull_meV_per_atom": 21, "magnetic_order": "none"}, "notes_on_the_results": {"notes": ["Without the coupling, neither edge is a threefold level that lies clear of the other bands, so no split-off energy is given.", "Spins at the valence edge: the band's two branches lie 6.3 meV apart. The edge lies 0.044 Å⁻¹ from Γ, where time reversal makes them meet, and under 1 meV higher than the band there. Near Γ they part by 2αk, with a linear coefficient α of 0.07 eV Å in every direction. The spins keep mostly to one axis, along [0 0 1]. Their component along it makes up 100% of their squared length, with each direction of k weighted by its splitting squared. But the spin–orbit field that splits the branches keeps less to one axis than the spins do, since they follow it more fully along some axes than along others. The field's share, which is the largest α² over the sum of α² along α's three principal axes, is 39%, and counts as the overall share. Rashba's pattern makes up 0% of the spins' squared length, with the same weights.", "Spins at the conduction edge: the band's two branches lie within 1 meV of each other. Near Γ they have no splitting that is linear in k, or one with a coefficient under 0.05 eV Å."]}, "run_times": {"this_property": ["r²SCAN+SOC single point with band energies (10 atoms, 50 k-points, with a search for the band edges over many further k-points): 28 s on 16 vCPUs (Intel Xeon)."]}}